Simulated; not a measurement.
{"formula": "Y4Bi2AsS", "space_group": "P2/m", "property": "relaxed structure and formation energy", "method": {"name": "r²SCAN+rVV10", "program": "dft"}, "notes": ["A learned potential took the relaxation's first steps, and DFT finished it. No distortion of lower symmetry was looked for, except any that an order of spins or orbitals brings, so the crystal may be unstable against one.", "The values with spin–orbit coupling rest on a further run, with no atom moved. All the others leave it out.", "The hull is built from a list of measured and predicted phases of these elements, in the same method. Most of those were relaxed by a learned potential and then loosely by DFT, which in a few left the potential's cell as it was.", "In our tests the cohesive energies of 22 transition metals missed by 0.4 eV per atom on average, and a compound carries its elements' errors in proportion.", "Without spin–orbit coupling, which lowers free atoms of Tl, Pb, Bi and Po, the cohesive energy is too high.", "The states at the Fermi level are averaged over about 0.1 eV.", "A label such as Y1 counts that element's sites, in the structure's order.", "Our list of phases has no other structure of this formula, so none was compared."], "structure": {"cell": {"a": 7.288, "b": 4.214, "c": 7.376, "beta": 109.29}, "sites": [["Y", "2m", 0.242, 0, 0.7268], ["Y", "2n", 0.2566, 0.5, 0.2728], ["Bi", "1a", 0, 0, 0], ["Bi", "1e", 0.5, 0.5, 0], ["As", "1f", 0, 0.5, 0.5], ["S", "1g", 0.5, 0, 0.5]], "relaxed_in": "r²SCAN+rVV10", "before_relaxation": {"source": "a calculated one from the Alexandria database", "space_group": "P2/m", "cell": {"a": 7.317, "b": 4.233, "c": 7.446, "beta": 109.13}, "sites": [["Y", "2m", 0.2419, 0, 0.7244], ["Y", "2n", 0.259, 0.5, 0.2761], ["Bi", "1a", 0, 0, 0], ["Bi", "1e", 0.5, 0.5, 0], ["As", "1f", 0, 0.5, 0.5], ["S", "1g", 0.5, 0, 0.5]]}}, "values": {"formation_energy_eV_per_atom": -1.561, "energy_above_hull_meV_per_atom": 62, "cohesive_energy_eV_per_atom": 5.14, "band_gap_eV": 0.0, "states_at_fermi_level_per_eV_per_atom": 0.27, "unenhanced_sommerfeld_coefficient_mJ_per_K2_per_mol_of_atoms": 0.64, "density_g_per_cm3": 6.84, "volume_Å3_per_atom": 26.73, "magnetic_order": "none", "formation_energy_with_spin_orbit_eV_per_atom": -1.553, "band_gap_with_spin_orbit_eV": 0.0, "states_at_fermi_level_with_spin_orbit_per_eV_per_atom": 0.29, "dimensions_of_bonding": 3, "is_polar": false, "nearest_neighbours_Å": {"Y–As": 2.89, "Y–S": 2.9, "Y–Bi": 3.08}, "neighbours": {"Y1": "2 As at 2.90 Å, 1 S at 2.90 Å and 3 Bi at 3.09 Å", "Y2": "1 As at 2.89 Å, 2 S at 2.90 Å and 3 Bi (2 at 3.08 and 1 at 3.09 Å)", "Bi1": "6 Y (4 at 3.08 and 2 at 3.09 Å) [octahedron, angles 86 to 94°]", "Bi2": "6 Y at 3.09 Å [octahedron, angles 86 to 94°]", "As": "6 Y (2 at 2.89 and 4 at 2.90 Å) [AsY₆ octahedron, angles 87 to 93°]", "S": "6 Y at 2.90 Å [SY₆ octahedron, angles 87 to 93°]"}, "shortest_distances_of_other_pairs_Å": {"Y–Y": 3.98}, "lowest_mixture_of_other_formulas": [{"formula": "YBi", "space_group": "Fm-3m", "share_of_atoms": 0.5, "formation_energy_eV_per_atom": -1.141, "structure_is_from": "the Materials Project"}, {"formula": "Y3As2S", "space_group": "Immm", "share_of_atoms": 0.25, "formation_energy_eV_per_atom": -2.033, "structure_is_from": "Alexandria"}, {"formula": "Y3AsS2", "space_group": "Immm", "share_of_atoms": 0.25, "formation_energy_eV_per_atom": -2.174, "structure_is_from": "Alexandria"}], "energy_above_that_mixture_meV_per_atom": 62}, "notes_on_the_results": {"notes": ["Through its 2 As and 1 S, Y1 shares edges with 3 Y, and corners with 9 Y (Y–As/S–Y 93 to 180°). Through its 1 As and 2 S, Y2 shares edges with 3 Y, and corners with 9 Y (Y–As/S–Y 93 to 180°). That count leaves out Bi.", "The formation energy is relative to hcp Y (ferromagnetic in r²SCAN+rVV10, unlike the real metal; the moments lower that metal by about 40 meV per Y atom), rhombohedral Bi, grey As and orthorhombic S₈.", "No lower state came from starting with parallel spins."], "on_the_method": {"known_error": "On compounds with a large volume per atom in our tests, it missed measured formation enthalpies by 0.06 eV per atom and volumes by 1.7% on average. Its competing phases and elements may have used any of our builds. Put on one zero, their energies agreed within 0.13 meV per atom in nine of ten, but about one magnetic run in fifty ended in another state."}}, "run_times": {"relaxation_and_ground_state": ["The learned potential PET-MAD, first guess at the structure, which DFT may not use (8 atoms): 14 s on 4 vCPUs (AMD EPYC).", "r²SCAN+rVV10 single point, 2 runs (8 atoms): 14 s (144 k-points, light settings) and 15 s (48 k-points, spin-polarised) on 4 vCPUs (Intel Xeon).", "r²SCAN+rVV10 single point, 3 runs (8 atoms): from 7 s (144 k-points, spin-polarised, light settings) to 15 s (420 k-points) on 16 vCPUs, summing to 31 s.", "r²SCAN+rVV10 relaxation (8 atoms, 200 k-points, 4 steps): 13 s on 16 vCPUs (Intel Xeon).", "r²SCAN+rVV10 single point with band energies (8 atoms, 240 k-points, bands at 299 k-points): 8 s on 16 vCPUs (AMD EPYC).", "r²SCAN+rVV10 single point with density of states (8 atoms, 96 k-points, 768-point k-mesh for the density of states): 8 s on 16 vCPUs (AMD EPYC).", "r²SCAN+rVV10+SOC single point with density of states (8 atoms, 96 k-points, 768-point k-mesh for the density of states): 30 s on 16 vCPUs (AMD EPYC).", "Together these used 27 vCPU-minutes."]}}